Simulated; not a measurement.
{"formula": "Sc2Sn", "space_group": "Pnma", "property": "plasma frequency and Fermi velocity", "method": {"name": "r²SCAN", "program": "The DFT code and BoltzTraP2 26.3.1", "known_error": "In our tests on 28 metals, its plasma frequencies missed the measured ones by 13% in the median and were mostly too high, most of all in the magnets Fe and FeSn, at 1.7 and 2.6 times the measured."}, "notes": ["BoltzTraP2 interpolated the bands from 880 irreducible k-points. The sums over the Fermi surface are at 300 K, without spin–orbit coupling. The plasma frequency is Drude's, unscreened. All electrons are taken to have one mean free path λ, which isn't calculated. Correlations that make electrons heavier are left out.", "These are the figures of the magnetic order that is given, and can change much with that order."], "caution": "The crystal's structure or ground state is in some doubt; see the notes after the results.", "structure": {"cell": {"a": 6.287, "b": 4.588, "c": 9.56}, "sites": [["Sc", "4c", 0.0819, 0.25, 0.2086], ["Sc", "4c", 0.1607, 0.25, 0.5453], ["Sn", "4c", 0.1931, 0.25, 0.8695]], "relaxed_in": "r²SCAN", "starting_structure": "a calculated one from the Alexandria database"}, "values": {"plasma_frequency_eV": 1.81, "rms_fermi_velocity_1e5_m_per_s": 2.0, "resistivity_times_mean_free_path_1e-16_ohm_m2": 33.0, "lowest_plasma_frequency_eV": 1.22, "highest_plasma_frequency_eV": 2.14, "resistivity_times_mean_free_path_along_best_axis_1e-16_ohm_m2": 24.6, "resistivity_times_mean_free_path_along_worst_axis_1e-16_ohm_m2": 60.6, "spin_polarisation_of_current_percent": 13}, "ground_state": {"method": "r²SCAN", "program": "dft", "energy_above_hull_meV_per_atom": 43, "magnetic_order": "ferromagnetic", "kind_of_order_is_decided_in_this_method": false}, "notes_on_the_results": {"notes": ["The plasma frequency is 2.14 eV along a, 1.93 along b and 1.22 along c, with a root mean square of 1.81.", "The resistivity times λ is 24.6 × 10⁻¹⁶ Ω m² along a, 29.7 along b and 60.6 along c, with a harmonic mean of 33.0.", "The mean plasma frequency is 1.36 eV for the majority spin and 1.19 eV for the minority spin, which add in squares. In these sums the two spins have 0.52 and 0.19 states per eV and atom, with root-mean-square velocities of 1.76 and 2.54 × 10⁵ m/s. With one relaxation time, the current's spin polarisation is 13%, in favour of the majority spin.", "The remaining notes are on the crystal's structure and ground state.", "The magnetic order is undecided, since the lowest states are too close to rank with confidence. DFT often gives a metal weak moments that the real one lacks, so this one's may not be real."]}, "run_times": {"this_property": ["r²SCAN single point with band energies, 8 runs (12 atoms, 320 k-points, spin-polarised): from 36 s (bands at 64 k-points) to 69 s (bands at 320 k-points) on 16 vCPUs, summing to 7.4 min.", "BoltzTraP2, band interpolation and Boltzmann transport, 4 runs (12 atoms): from 8 s (19 bands, 64 irreducible k-points) to 16 s (20 bands, 880 irreducible k-points) on 4 vCPUs (AMD EPYC), summing to 45 s.", "Together these used 2.0 vCPU-hours."]}}